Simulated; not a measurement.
{"material": "amorphous SiO₂/largely crystalline HfO₂ with an oxide layer of 75% V and 25% Sn", "family": "dipole layers between amorphous silica and largely crystalline hafnia", "design": {"dopant": "Sn", "codopant": "V", "share": 75}, "added_cations_1e14_per_cm2": {"Sn": 1.81, "V": 5.44}, "method": "Learned potentials made this structure. NEP89 quenched the two films, and PET-MAD relaxed them, and then, with every mass set to 25 u, melted the middle of the stack at 5000 K, held it at 3200 K for 4.5 ps, cooled it to 1400 K in 9 ps and then to 100 K, and relaxed it. r²SCAN at 500 eV (PAW, Γ point, dipole correction) then relaxed it for up to 12 steps, towards 0.12 eV/Å. Atoms tagged 0 stayed where the potentials put them, and those tagged 2 moved as one body. The undoped stacks' and crystalline oxides' values were calculated beforehand in the DFT code, with the same PAW files. A threshold shift is the vacuum step of a blank, which is the same stack with a layer of HfO₂, less this stack's.", "check_against_measurements": "This method missed its check: for six elements, differences between mean shifts were 0.32 V off, where 0.25 was allowed and predicting no change gives 0.44. That supports a large change's direction, and not its size. The other quantities are unchecked. No measured shift was compared for Sn. No measured shift was compared for V.", "limits": "There is no silicon channel, gate metal or fixed charge, and the layer was put at the interface by hand. The potentials have no explicit long-range electrostatics. PET-MAD's energies favour large dipoles more than r²SCAN's do, so it probably exaggerates differences between layers. The slab's free faces can set its gap. The melt's height is fixed by an assumed volume for each oxide, which the added thickness mostly repeats.", "note": "This is one small glass. Its step scatters from glass to glass by 0.6 to 1.2 V, depending on the layer, so only the mean of many is a prediction. A state's shares are as the DFT code divides it among the atoms, and another division would give other shares.", "zero_of_the_shifts": "The blank only adds HfO₂ to HfO₂, which should shift nothing, yet its vacuum step lies 0.26 ± 0.05 V from that of the stack with no layer, for an unknown cause. So the zero of these shifts is unsure by about that much, and those from the blank were mostly more negative than the measured ones. This layer's mean shift is negative from the blank and positive from the stack with no layer, so the calculation doesn't show which way it moves a threshold.", "threshold_shift_of_all_cells_V": {"mean": -0.144, "standard_error": 0.078, "cells": 119, "mean_from_the_stack_with_no_layer": 0.134}, "r2SCAN": {"vacuum_step_hafnia_less_silica_eV": -0.86, "slab_gap_eV": 1.578, "highest_filled_state_shares": {"O": 0.94, "Si": 0.0, "Hf": 0.05, "V": 0.0, "Sn": 0.0}, "lowest_empty_state_shares": {"O": 0.27, "Si": 0.0, "Hf": 0.02, "V": 0.71, "Sn": 0.0}, "threshold_shift_V": -0.917, "largest_force_left_eV_per_angstrom": 0.116, "dopants": {"Sn": {"effective_coordination_number": 5.54, "oxygen_bond_angstrom": 2.077, "share_of_its_oxygens_on_Si": 0.17, "share_of_its_oxygens_on_Hf": 0.67}, "V": {"effective_coordination_number": 4.03, "oxygen_bond_angstrom": 1.718, "share_of_its_oxygens_on_Si": 0.18, "share_of_its_oxygens_on_Hf": 0.59}}, "Si_O_Si_bridges": 44, "oxygens_on_one_Si": 8, "O_O_bonds": 0}, "structure_from_the_learned_potentials": {"cell_angstrom": [10.5, 10.5, 31.0], "elements": "O O Si O Si Si Si O O O O Si O O O O O O O Si O Si O Si O Si Si O O Si O Si O O O O O Si O O Si O Si Si O O Si O O O O Si Si O O O Si O Si O O O O O O O O Si O Si Si O O O O O Hf O O Hf Hf Hf O O Hf O O O O O Hf O O Hf Hf Hf Hf O O O O O Hf O Hf O O O Hf O O O O O O O Hf Hf Hf Hf Hf O Hf Hf O O O O O O Hf O O Hf O O O Hf O O Hf O O O V Sn O V O Sn V O O O O O O V O O O V O O O O V O O O O", "tags": "101011100100100101101010100100100100001110111010000001001110011101100010112121111111211222211212121111211221211222221111112121111111211112211111111111111111111111111111111", "positions_angstrom": [[3.595, 1.117, 10.25], [4.858, 1.587, 7.965], [4.99, 6.911, 9.836], [4.294, 5.002, 7.043], [0.762, 3.524, 11.554], [2.47, 1.197, 11.404], [0.436, 10.288, 12.833], [9.667, 4.363, 6.448], [8.791, 8.791, 8.591], [1.289, 2.142, 10.897], [9.619, 6.216, 8.111], [8.195, 3.984, 7.068], [4.17, 6.058, 10.946], [8.882, 0.385, 5.496], [7.023, 5.058, 6.712], [10.023, 3.876, 10.612], [2.601, 3.229, 6.232], [1.74, 10.326, 11.814], [7.27, 10.2, 11.398], [2.325, 1.642, 6.332], [0.908, 0.582, 14.141], [7.65, 1.052, 6.342], [7.126, 1.954, 17.077], [9.894, 7.629, 8.847], [5.894, 8.831, 13.123], [5.708, 5.776, 7.3], [1.197, 8.036, 6.572], [9.882, 6.155, 12.498], [0.794, 8.129, 8.169], [0.125, 5.529, 7.017], [5.734, 8.161, 10.545], [8.999, 10.402, 8.597], [2.305, 1.253, 7.936], [3.455, 4.908, 13.13], [0.942, 1.291, 5.59], [7.701, 0.554, 7.894], [5.988, 5.991, 8.888], [3.509, 1.893, 8.842], [7.442, 8.31, 15.31], [7.827, 7.572, 11.883], [2.851, 5.703, 11.806], [0.524, 9.231, 5.719], [6.683, 8.713, 11.737], [6.02, 8.791, 14.742], [7.915, 2.332, 11.0], [8.339, 3.732, 8.665], [0.322, 7.37, 11.939], [3.242, 3.494, 8.852], [4.696, 9.592, 7.408], [5.389, 7.23, 6.638], [7.774, 2.646, 6.289], [4.857, 0.524, 6.707], [4.173, 8.086, 7.316], [7.825, 5.042, 10.971], [3.883, 7.493, 8.81], [3.593, 0.827, 5.723], [8.475, 3.712, 10.275], [3.583, 1.224, 16.918], [8.292, 6.058, 12.164], [1.544, 5.079, 7.677], [6.196, 0.616, 5.809], [2.397, 9.667, 19.19], [1.888, 4.615, 11.143], [10.291, 7.529, 10.413], [0.556, 6.672, 5.951], [9.367, 0.443, 10.03], [1.902, 6.986, 12.1], [10.387, 0.167, 6.076], [2.803, 8.039, 6.455], [2.924, 4.26, 7.447], [8.454, 0.809, 11.295], [10.269, 0.291, 7.687], [4.963, 2.714, 22.052], [8.449, 1.106, 22.7], [6.02, 4.505, 23.68], [1.313, 2.938, 16.012], [1.746, 6.251, 24.657], [9.928, 9.627, 19.932], [3.25, 1.966, 12.631], [1.454, 6.426, 21.038], [7.822, 4.117, 17.156], [3.271, 3.105, 16.944], [4.858, 3.355, 18.044], [8.382, 7.932, 22.711], [9.431, 1.002, 24.435], [7.385, 2.625, 20.94], [6.592, 3.965, 15.467], [6.019, 1.004, 23.687], [8.217, 2.752, 24.781], [3.075, 8.003, 24.618], [6.908, 6.257, 23.062], [2.673, 7.672, 16.687], [4.971, 4.739, 20.48], [1.746, 9.748, 24.66], [3.987, 8.034, 22.774], [6.909, 2.753, 23.062], [1.611, 2.598, 20.817], [8.215, 6.246, 24.777], [9.976, 6.006, 20.539], [9.626, 4.248, 18.423], [3.068, 1.056, 20.827], [2.493, 6.253, 22.823], [9.432, 4.503, 24.422], [2.298, 4.501, 21.037], [5.986, 6.355, 19.656], [3.071, 1.0, 24.608], [10.494, 2.744, 23.718], [4.952, 7.543, 15.112], [6.909, 9.754, 23.065], [8.439, 4.421, 22.634], [4.913, 6.291, 22.389], [8.214, 9.748, 24.788], [10.493, 6.25, 23.721], [10.493, 9.748, 23.73], [6.018, 8.004, 23.689], [0.706, 4.498, 25.495], [3.952, 4.539, 22.597], [3.944, 1.011, 22.765], [4.31, 9.738, 19.762], [8.743, 4.443, 20.538], [8.29, 7.857, 17.057], [7.42, 6.19, 21.104], [9.431, 8.003, 24.43], [8.904, 8.024, 20.71], [3.073, 4.504, 24.607], [2.845, 8.002, 21.058], [7.756, 9.889, 17.546], [2.482, 9.825, 22.793], [7.18, 4.414, 19.065], [9.222, 1.464, 18.71], [5.387, 0.553, 17.141], [0.922, 5.494, 16.778], [0.705, 1.003, 25.504], [9.074, 0.883, 20.704], [5.295, 6.545, 17.716], [4.936, 9.821, 22.076], [0.497, 0.905, 21.373], [1.745, 2.749, 24.655], [0.704, 7.997, 25.502], [5.26, 8.009, 20.249], [1.394, 9.654, 20.858], [10.129, 3.038, 20.727], [1.686, 3.295, 18.483], [2.475, 2.676, 22.753], [4.063, 3.284, 13.388], [5.647, 2.944, 19.851], [9.504, 3.447, 16.17], [0.426, 3.909, 17.346], [7.557, 5.441, 13.481], [10.383, 2.225, 14.668], [8.492, 0.879, 17.282], [4.04, 2.97, 14.975], [0.518, 3.382, 13.136], [3.639, 5.213, 16.174], [0.066, 8.708, 12.823], [8.076, 5.95, 16.672], [1.616, 6.752, 19.004], [7.128, 3.804, 13.913], [5.741, 3.236, 12.923], [10.315, 8.001, 17.155], [0.342, 8.043, 21.561], [4.207, 6.736, 16.45], [8.405, 2.753, 13.864], [7.716, 9.778, 21.145], [7.828, 7.476, 18.98], [9.476, 0.826, 15.916], [1.235, 7.097, 17.436], [4.908, 9.367, 17.928], [5.459, 0.987, 19.338], [9.538, 0.63, 12.494], [5.624, 10.223, 15.335]]}, "structure_after_r2SCAN": {"cell_angstrom": [10.5, 10.5, 31.0], "elements": "O O Si O Si Si Si O O O O Si O O O O O O O Si O Si O Si O Si Si O O Si O Si O O O O O Si O O Si O Si Si O O Si O O O O Si Si O O O Si O Si O O O O O O O O Si O Si Si O O O O O Hf O O Hf Hf Hf O O Hf O O O O O Hf O O Hf Hf Hf Hf O O O O O Hf O Hf O O O Hf O O O O O O O Hf Hf Hf Hf Hf O Hf Hf O O O O O O Hf O O Hf O O O Hf O O Hf O O O V Sn O V O Sn V O O O O O O V O O O V O O O O V O O O O", "tags": "101011100100100101101010100100100100001110111010000001001110011101100010112121111111211222211212121111211221211222221111112121111111211112211111111111111111111111111111111", "positions_angstrom": [[3.552, 1.148, 10.273], [4.858, 1.587, 7.965], [4.975, 6.898, 9.847], [4.294, 5.002, 7.043], [0.704, 3.533, 11.639], [2.448, 1.263, 11.452], [0.377, 10.344, 12.903], [9.667, 4.363, 6.448], [8.791, 8.791, 8.591], [1.245, 2.174, 10.942], [9.619, 6.216, 8.111], [8.195, 3.984, 7.068], [4.124, 6.034, 10.926], [8.882, 0.385, 5.496], [7.023, 5.058, 6.712], [9.979, 3.883, 10.672], [2.601, 3.229, 6.232], [1.733, 10.413, 11.952], [7.222, 10.199, 11.437], [2.325, 1.642, 6.332], [0.737, 0.602, 14.269], [7.65, 1.052, 6.342], [6.902, 2.022, 17.14], [9.894, 7.629, 8.847], [5.857, 8.823, 13.19], [5.708, 5.776, 7.3], [1.197, 8.036, 6.572], [9.875, 6.188, 12.494], [0.794, 8.129, 8.169], [0.125, 5.529, 7.017], [5.705, 8.133, 10.599], [8.999, 10.402, 8.597], [2.305, 1.253, 7.936], [3.434, 5.008, 13.186], [0.942, 1.291, 5.59], [7.701, 0.554, 7.894], [5.988, 5.991, 8.888], [3.509, 1.893, 8.842], [7.274, 8.312, 15.449], [7.806, 7.591, 11.926], [2.817, 5.739, 11.832], [0.524, 9.231, 5.719], [6.641, 8.713, 11.796], [5.874, 8.785, 14.821], [7.87, 2.338, 10.993], [8.339, 3.732, 8.665], [0.303, 7.418, 11.945], [3.242, 3.494, 8.852], [4.696, 9.592, 7.408], [5.389, 7.23, 6.638], [7.774, 2.646, 6.289], [4.857, 0.524, 6.707], [4.173, 8.086, 7.316], [7.805, 5.067, 10.98], [3.883, 7.493, 8.81], [3.593, 0.827, 5.723], [8.445, 3.722, 10.287], [3.491, 1.325, 16.978], [8.282, 6.076, 12.18], [1.544, 5.079, 7.677], [6.196, 0.616, 5.809], [2.118, 9.806, 19.37], [1.834, 4.63, 11.243], [10.28, 7.559, 10.414], [0.556, 6.672, 5.951], [9.324, 0.438, 10.039], [1.89, 7.046, 12.089], [10.387, 0.167, 6.076], [2.803, 8.039, 6.455], [2.924, 4.26, 7.447], [8.404, 0.812, 11.3], [10.269, 0.291, 7.687], [4.687, 2.822, 22.232], [8.164, 1.231, 22.883], [5.74, 4.623, 23.861], [1.149, 3.032, 16.124], [1.465, 6.369, 24.838], [9.661, 9.754, 20.127], [3.219, 2.089, 12.651], [1.2, 6.539, 21.206], [7.656, 4.19, 17.325], [3.094, 3.179, 17.034], [4.559, 3.524, 18.261], [8.101, 8.04, 22.891], [9.15, 1.121, 24.616], [7.103, 2.728, 21.111], [6.53, 4.093, 15.548], [5.738, 1.122, 23.868], [7.936, 2.87, 24.962], [2.795, 8.121, 24.799], [6.628, 6.375, 23.243], [2.472, 7.746, 16.823], [4.768, 4.846, 20.678], [1.465, 9.866, 24.841], [3.706, 8.152, 22.962], [6.628, 2.872, 23.243], [1.365, 2.704, 21.02], [7.934, 6.365, 24.958], [9.731, 6.098, 20.711], [9.439, 4.31, 18.568], [2.818, 1.192, 21.002], [2.218, 6.375, 23.003], [9.152, 4.621, 24.603], [2.049, 4.618, 21.202], [5.756, 6.455, 19.793], [2.791, 1.119, 24.789], [10.214, 2.863, 23.899], [4.768, 7.576, 15.188], [6.628, 9.873, 23.246], [8.16, 4.528, 22.806], [4.635, 6.41, 22.585], [7.934, 9.867, 24.968], [10.213, 6.368, 23.902], [10.212, 9.867, 23.911], [5.738, 8.123, 23.87], [0.425, 4.616, 25.675], [3.685, 4.665, 22.79], [3.67, 1.118, 22.955], [4.031, 9.813, 19.916], [8.485, 4.55, 20.718], [8.089, 7.922, 17.224], [7.162, 6.31, 21.275], [9.15, 8.121, 24.611], [8.643, 8.135, 20.897], [2.793, 4.623, 24.787], [2.585, 8.132, 21.226], [7.464, 9.979, 17.643], [2.21, 9.945, 22.978], [6.969, 4.508, 19.208], [8.894, 1.551, 18.884], [5.235, 0.517, 17.256], [0.729, 5.593, 16.946], [0.425, 1.121, 25.685], [8.814, 1.004, 20.9], [5.118, 6.638, 17.813], [4.67, 9.93, 22.248], [0.235, 1.026, 21.575], [1.464, 2.868, 24.836], [0.424, 8.115, 25.683], [4.991, 8.075, 20.399], [1.112, 9.767, 21.039], [9.87, 3.147, 20.889], [1.479, 3.347, 18.585], [2.199, 2.795, 22.94], [4.014, 3.38, 13.472], [5.361, 3.026, 20.026], [9.336, 3.492, 16.33], [0.238, 3.987, 17.49], [7.572, 5.459, 13.511], [10.266, 2.27, 14.808], [8.267, 0.959, 17.413], [3.906, 3.079, 15.056], [0.442, 3.363, 13.216], [3.457, 5.301, 16.276], [0.037, 8.752, 12.83], [7.946, 6.014, 16.857], [1.376, 6.893, 19.168], [7.089, 3.862, 14.015], [5.703, 3.305, 13.039], [10.105, 8.111, 17.319], [0.073, 8.143, 21.741], [4.012, 6.825, 16.558], [8.348, 2.773, 13.981], [7.449, 9.892, 21.335], [7.591, 7.59, 19.139], [9.334, 0.893, 16.109], [1.026, 7.199, 17.587], [4.623, 9.406, 18.092], [5.207, 1.072, 19.45], [9.489, 0.66, 12.493], [5.446, 10.204, 15.432]]}, "run_times": ["melt and quench of 2 cells with the learned potential PET-MAD, 64 runs (171 atoms): 2,137 to 6,844 s each on 4 vCPUs (AMD EPYC, Intel Xeon).", "r²SCAN relaxation, 128 runs (171 atoms): 112 to 1,856 s each on 16 vCPUs (AMD EPYC, Intel Xeon).", "HSE06 single point, 4 runs (171 atoms): 634 to 1,281 s each on 16 vCPUs (AMD EPYC, Intel Xeon)."]}